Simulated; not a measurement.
{"formula": "LiCuZrS3", "space_group": "P2_1/m", "property": "orbital make-up of the electronic states", "method": {"name": "r²SCAN, with Löwdin's projections of the states", "program": "our DFT code", "known_error": "In our tests on 61 crystals, our DFT code and VASP agreed within 0.05 eV on a centre and 1 point on a share nine times in ten, but another choice of orbitals often changes a share by 10 to 60% of itself, and typically moves a centre by 0.1 eV, or by 0.3 for an early metal's d and 0.7 for a metal's p."}, "notes": ["Our DFT code projects the states on free atoms' orbitals, made orthogonal by Löwdin's method, and our own script averages over energy, so counts and shares are approximate.", "A shell's centre is the mean energy of the middle 80% of its filled states, over all its element's atoms, and its marks are the means around their 10% and 90% points. Its count includes its share of the bonds, so a formally empty shell has one too.", "Energies are from the valence-band top, and states are counted down to −12 eV, or −17 for Zr 4d and S 3p. A shell may have gaps between its marks, so its centre is a mean and needn't be a level. Weight in a distant band can pull a mark far out, and the centre too.", "The shares of the highest filled and the lowest empty state are means over any states that are degenerate with them. Those within 0.3 eV can differ, since a flatter band nearby can outweigh that state.", "The rest of the states lies in shells that aren't named, such as most elements' outer s, or in no orbital, as between the atoms. Most metals' empty p shells aren't projected on, so their neighbours' counts and shares take in part of that weight.", "The remaining notes are on the crystal's structure and ground state.", "r²SCAN puts Cu's and Ag's filled d levels too high, so such a compound's gap is typically 0.6 to 1.1 eV too narrow, and can close."], "values": {"filled_shells": {"Cu 3d": {"electrons_per_atom": 9.7, "centre_eV": -2.43, "lower_mark_eV": -4.3, "upper_mark_eV": -1.0}, "Zr 4d": {"electrons_per_atom": 2.7, "centre_eV": null, "lower_mark_eV": null, "upper_mark_eV": -1.1}, "S 3p": {"electrons_per_atom": 4.8, "centre_eV": -3.14, "lower_mark_eV": -5.3, "upper_mark_eV": -0.9}}, "shares_within_0.3_eV_of_the_valence_band_top_percent": {"S 3p": 63, "Cu 3d": 29, "Zr 4d": 5, "the rest": 3}, "shares_within_0.3_eV_of_the_conduction_band_bottom_percent": {"Zr 4d": 63, "S 3p": 21, "Cu 3d": 2, "the rest": 15}, "shares_of_the_highest_filled_state_percent": {"S 3p": 71, "Cu 3d": 24, "Zr 4d": 3, "the rest": 2}, "shares_of_the_lowest_empty_state_percent": {"Zr 4d": 65, "S 3p": 17, "Cu 3d": 1, "the rest": 17}}, "structure": {"cell": {"a": 7.561, "b": 3.503, "c": 8.082, "beta": 102.99}, "sites": [["Li", "2e", 0.1395, 0.25, 0.1626], ["Cu", "2e", 0.5941, 0.25, 0.5902], ["Zr", "2e", 0.6873, 0.25, 0.2334], ["S", "2e", 0.1026, 0.25, 0.8506], ["S", "2e", 0.2551, 0.25, 0.507], ["S", "2e", 0.5741, 0.25, 0.8647]], "relaxed_in": "r²SCAN", "starting_structure": "a calculated one from the Alexandria database"}, "ground_state": {"method": "r²SCAN", "program": "our DFT code", "energy_above_hull_meV_per_atom": 72, "magnetic_order": "none"}, "notes_on_the_results": {"notes": ["Part of Zr 4d lies far down, among the s bands, which pull its lower mark down to −10.2 eV, and can pull its centre too, which comes out at −3.67 eV, so neither is given as a value.", "The remaining notes are on the crystal's structure and ground state.", "Started from a learned potential's guess instead, DFT relaxes the crystal into another form, with space group P2_1/m and 18.09 Å³ per atom, which is 4 meV per atom lower.", "The crystal lies 72 meV per atom above another structure of this formula, one from our own calculations in space group P2_1/m too but with its atoms arranged differently."]}, "run_times": {"this_property": ["Our DFT code, r²SCAN single point with density of states (12 atoms, 128 k-points, 896-point k-mesh for the density of states): 11 s on 16 vCPUs (AMD EPYC)."]}}